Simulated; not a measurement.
{"formula": "Y3Pt4In4", "space_group": "Immm", "property": "optical response and colour of a metal", "method": {"name": "r²SCAN", "program": "dft", "known_error": "In our tests on 21 metals, its reflectance near 633 nm missed the measured one by 4 percentage points in the median, but by 19 to 28 in copper, TiN and AuAl₂, and in an earlier test by 38 in VN."}, "notes": ["The spectrum is that of independent particles, without local fields or spin–orbit coupling. The free electrons' damping isn't calculated, but taken as 0.1 eV. The transitions between bands are smeared by 0.1 eV, and their lifetimes, which would smooth peaks and dips, are left out.", "A reflectance is a flat surface's at normal incidence, and the colour is that of its mirror reflection in daylight. They and ε are means over polarisations. The film is free-standing and has that mean ε, and the sunlight is AM1.5G. The sphere is far smaller than the wavelength, and a value for a range is a mean over photon energy. The dip is the lowest clear local minimum from 390 to 750 nm, and its place is only rough.", "The lowest plasmon is taken as the first energy at which ε₁ rises through zero with an ε₂ under 2, or under 5 if that zero is sharp. The strongest peak of energy loss can lie far higher. Over 8 eV ε₁ often grazes zero, so the plasmon can be many eV wide, and another zero could have counted. Its energy hasn't been tested against measurement."], "structure": {"cell": {"a": 3.84, "b": 7.951, "c": 15.63}, "sites": [["Y", "2a", 0, 0, 0], ["Y", "4j", 0.5, 0, 0.3898], ["Pt", "4h", 0, 0.2004, 0.5], ["Pt", "4i", 0, 0, 0.2397], ["In", "8l", 0, 0.3039, 0.3322]], "relaxed_in": "r²SCAN", "starting_structure": "a calculated one from the Alexandria database"}, "values": {"unscreened_plasma_energy_of_free_electrons_eV": 3.83, "least_unscreened_plasma_energy_over_polarisations_eV": 2.98, "polarisation_of_plasmon_and_onset": "along a", "lowest_plasmon_eV": 12.68, "interband_onset_eV": null, "reflectance_percent": {"450 nm": 51, "550 nm": 49, "633 nm": 54, "650 nm": 56}, "permittivity_at_633_nm": {"ε1": -3.9, "ε2": 14}, "dip_in_reflectance": {"wavelength_nm": 570, "reflectance_percent": 48}, "interband_ε2": {"0.5 eV": 77, "0.75 eV": 64, "1 eV": 36, "1.25 eV": 28, "1.5 eV": 24, "2 eV": 13, "3 eV": 12, "5 eV": 7.0}, "plasmonic_quality_−ε1/ε2_at_633_nm": 0.28, "colour_CIELAB": {"L*": 76, "a*": 1, "b*": -1, "C*": 1}, "sunlight_absorbed_by_an_opaque_piece_percent": 39, "daylight_through_a_10_nm_film_percent": 29, "width_of_hyperbolic_range_eV": 0.0, "absorption_of_a_small_sphere_in_water_um2_per_um3": {"400 to 700 nm": 19, "700 to 1350 nm": 5.4}, "mean_interband_ε2_from_800_to_2500_nm": 44}, "ground_state": {"method": "r²SCAN", "program": "dft", "energy_above_hull_meV_per_atom": 60, "magnetic_order": "none"}, "notes_on_the_results": {"notes": ["The free electrons' plasma energy is 3.83 eV (4.8 along a, 3.0 along b and 3.5 along c). The plasmon is given for light polarised along a, where the crystal conducts best. That polarisation's ε₁ first rises through zero at 2.16 eV, but with an ε₂ of 12 that is too damped to count as a plasmon. The lowest zero that is sharp, or has little loss, is the plasmon at 12.68 eV.", "For light polarised along a, the ε₂ of the transitions between bands is already over 1 at 0.3 eV, the lowest energy that is looked at, so no onset is given. A clear window, in which it stays under 1 just above the plasmon, is looked for only where the plasmon lies under 5 eV.", "At 633 nm, depending on the polarisation, it reflects 53% along a, 50% along b and 59% along c, a contrast of 9 points.", "The absorption of a small sphere of it in water has no strong, clear peak between 0.5 and 5 eV, but rises to 72 μm² per μm³ by 5 eV. The sphere's plasmon needs ε₁ near −3.5 and a small ε₂.", "From 6.24 eV to 6.78 eV, ε₁ is negative for one polarisation and positive for another, and that is the widest of several such stretches. But to count as hyperbolic it has to be larger in size than ε₂ in both, and no such range is 0.05 eV wide. Within that stretch it comes nearest at 6.56 eV, where ε is −1.3 + 5.9i along a, 0.70 + 5.1i along b and −1.6 + 5.3i along c."]}, "run_times": {"this_property": ["r²SCAN single point with independent-particle optics (11 atoms, 288 k-points, 144-point k-mesh for the optics, 184 bands, k·p interpolation between the k-points): 2.5 min on 4 vCPUs (AMD EPYC)."]}}